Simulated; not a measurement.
{"material": "amorphous Hf₀.₉Al₀.₁O₁.₉₅ on GaN", "family": "amorphous insulators on GaN and silicon carbide", "design": {"channel": "GaN", "host": "Hf", "guest": "Al", "share": 0.1, "nitrogen": 0}, "what": "one periodic stack of amorphous Hf₀.₉Al₀.₁O₁.₉₅ and GaN(0001), with two interfaces", "formula": "Al4Ga120Hf33H18N120O81", "method": "Quenched from the melt with the learned potential PET-MAD, and partly relaxed in r²SCAN with the channel's inner planes held. The barriers use this stack's line-up, HSE06 edges for the channel, and dielectric-dependent PBE0 edges for the vibrating glass. The channel is two mirrored halves, whose backs are capped with hydrogen and face each other across a gap.", "check_against_measurements": {"summary": "Barriers for holes were compared with 18 photoemission values from three groups, mostly of simple oxides on GaN. A change of insulator within one group's values was 0.63 eV off, against 1.03 eV for predicting no change, but among the metal oxides alone it was hardly better than predicting no change. Barriers for electrons failed the same check (1.6 eV off, no better than no change), and oxynitrides, the interface's own dipole and the other properties are unchecked.", "properties": {"barrier for holes": {"bar": "missed, with an error in a change of 0.63 eV, where 0.5 was allowed and predicting no change gives 1.03", "least_change_taken_as_resolved": "0.65 eV"}}, "failed": {"barrier for electrons": "an error in a change of 1.63 eV, against a bar of 0.50 and 1.60 for predicting no change"}}, "known_limit": "Against 12 measured cases on GaN and SiC, ten of this method's conduction edges were within about 0.8 eV, as often high as low. MgO's was about 3 eV too low, and that of an oxide of Al and Ti 1.5 eV too high. So a change in the barrier for electrons between insulators was no better than predicting none.", "caveats": ["By our own rule, a cell is partly crystallised if its cations' strongest Bragg peak is over half a perfect crystal's. Glassy ones have 0.15 to 0.4 of it, and some lie between.", "The hybrid's gaps of these glasses can miss those of real films by about 2 eV either way. Silica's is 9.9 eV against a measured 8.9 (Afanas'ev and Stesmans, 2000), and MgO's barriers on GaN are 2.3 eV for holes and 0.1 for electrons, against a measured 1.2 and 2.8 (Supardan and colleagues, 2019)."], "against_photoemission": "This very pair wasn't compared. In the check's HfO₂ on GaN, the barrier for holes is 0.31 eV above the median of 2 series of measurements (whose values span 1.3 eV). This design may miss by another amount.", "quench_ps": 13.8, "partly_crystallised": false, "strongest_bragg_peak_of_the_cations": 0.3, "barriers_ev": {"electrons": 2.054, "holes": 0.86}, "r2scan_gap_at_one_k_point_ev": 2.385, "largest_force_left_ev_angstrom": 0.138, "structure_from_learned_potential": {"lattice_angstrom": [[9.567, 5.524, 0.0], [-9.567, 5.524, 0.0], [0.0, 0.0, 46.673]], "sites_fractional": [["Ga", 0.9994, 0.5, 0.5995], ["Ga", 0.1661, 0.833, 0.6018], ["Ga", 0.9971, 0.998, 0.6018], ["Ga", 0.1666, 0.3318, 0.6], ["Ga", 0.336, 0.6677, 0.601], ["Ga", 0.3335, 0.1643, 0.6012], ["Ga", 0.4999, 0.4984, 0.6004], ["Ga", 0.6647, 0.836, 0.6026], ["Ga", 0.4981, 0.9952, 0.602], ["Ga", 0.6619, 0.3253, 0.5977], ["Ga", 0.8337, 0.667, 0.5996], ["Ga", 0.8373, 0.169, 0.6018], ["N", 0.1688, 0.6685, 0.5879], ["N", 0.3335, 0.9982, 0.5875], ["N", 0.1648, 0.1629, 0.5877], ["N", 0.3332, 0.4992, 0.5872], ["N", 0.5001, 0.8327, 0.5868], ["N", 0.4952, 0.3306, 0.5862], ["N", 0.6664, 0.6693, 0.5881], ["N", 0.8332, 0.9998, 0.588], ["N", 0.6667, 0.1595, 0.5875], ["N", 0.8302, 0.4984, 0.5865], ["N", 0.9999, 0.8335, 0.5876], ["N", 0.0014, 0.3329, 0.5867], ["Ga", 0.1676, 0.6675, 0.5457], ["Ga", 0.3337, 0.9998, 0.5458], ["Ga", 0.1664, 0.1658, 0.5457], ["Ga", 0.3333, 0.5001, 0.5454], ["Ga", 0.5004, 0.8335, 0.5455], ["Ga", 0.4985, 0.3328, 0.5449], ["Ga", 0.6665, 0.6677, 0.5458], ["Ga", 0.8332, 0.9998, 0.546], ["Ga", 0.6666, 0.1644, 0.5455], ["Ga", 0.8331, 0.5001, 0.5449], ["Ga", 0.0005, 0.8339, 0.5455], ["Ga", 1.0, 0.3327, 0.5452], ["N", 0.0, 0.5, 0.5318], ["N", 0.1667, 0.8333, 0.5318], ["N", 0.0, 0.0, 0.5318], ["N", 0.1667, 0.3333, 0.5318], ["N", 0.3333, 0.6667, 0.5318], ["N", 0.3333, 0.1667, 0.5318], ["N", 0.5, 0.5, 0.5318], ["N", 0.6667, 0.8333, 0.5318], ["N", 0.5, 0.0, 0.5318], ["N", 0.6667, 0.3333, 0.5318], ["N", 0.8333, 0.6667, 0.5318], ["N", 0.8333, 0.1667, 0.5318], ["Ga", 0.0, 0.5, 0.4899], ["Ga", 0.1667, 0.8333, 0.4899], ["Ga", 0.0, 0.0, 0.4899], ["Ga", 0.1667, 0.3333, 0.4899], ["Ga", 0.3333, 0.6667, 0.4899], ["Ga", 0.3333, 0.1667, 0.4899], ["Ga", 0.5, 0.5, 0.4899], ["Ga", 0.6667, 0.8333, 0.4899], ["Ga", 0.5, 0.0, 0.4899], ["Ga", 0.6667, 0.3333, 0.4899], ["Ga", 0.8333, 0.6667, 0.4899], ["Ga", 0.8333, 0.1667, 0.4899], ["N", 0.1667, 0.6667, 0.4761], ["N", 0.3333, 1.0, 0.4761], ["N", 0.1667, 0.1667, 0.4761], ["N", 0.3333, 0.5, 0.4761], ["N", 0.5, 0.8333, 0.4761], ["N", 0.5, 0.3333, 0.4761], ["N", 0.6667, 0.6667, 0.4761], ["N", 0.8333, 1.0, 0.4761], ["N", 0.6667, 0.1667, 0.4761], ["N", 0.8333, 0.5, 0.4761], ["N", 0.0, 0.8333, 0.4761], ["N", 1.0, 0.3333, 0.4761], ["Ga", 0.1667, 0.6667, 0.4342], ["Ga", 0.3333, 1.0, 0.4342], ["Ga", 0.1667, 0.1667, 0.4342], ["Ga", 0.3333, 0.5, 0.4342], ["Ga", 0.5, 0.8333, 0.4342], ["Ga", 0.5, 0.3333, 0.4342], ["Ga", 0.6667, 0.6667, 0.4342], ["Ga", 0.8333, 1.0, 0.4342], ["Ga", 0.6667, 0.1667, 0.4342], ["Ga", 0.8333, 0.5, 0.4342], ["Ga", 0.0, 0.8333, 0.4342], ["Ga", 1.0, 0.3333, 0.4342], ["N", 0.0, 0.5, 0.4205], ["N", 0.1667, 0.8333, 0.4205], ["N", 0.0, 0.0, 0.4205], ["N", 0.1667, 0.3333, 0.4205], ["N", 0.3333, 0.6667, 0.4205], ["N", 0.3333, 0.1667, 0.4205], ["N", 0.5, 0.5, 0.4205], ["N", 0.6667, 0.8333, 0.4205], ["N", 0.5, 0.0, 0.4205], ["N", 0.6667, 0.3333, 0.4205], ["N", 0.8333, 0.6667, 0.4205], ["N", 0.8333, 0.1667, 0.4205], ["Ga", 0.0, 0.5, 0.3786], ["Ga", 0.1667, 0.8333, 0.3786], ["Ga", 0.0, 0.0, 0.3786], ["Ga", 0.1667, 0.3333, 0.3786], ["Ga", 0.3333, 0.6667, 0.3786], ["Ga", 0.3333, 0.1667, 0.3786], ["Ga", 0.5, 0.5, 0.3786], ["Ga", 0.6667, 0.8333, 0.3786], ["Ga", 0.5, 0.0, 0.3786], ["Ga", 0.6667, 0.3333, 0.3786], ["Ga", 0.8333, 0.6667, 0.3786], ["Ga", 0.8333, 0.1667, 0.3786], ["N", 0.1667, 0.6667, 0.3649], ["N", 0.3333, 1.0, 0.3649], ["N", 0.1667, 0.1667, 0.3649], ["N", 0.3333, 0.5, 0.3649], ["N", 0.5, 0.8333, 0.3649], ["N", 0.5, 0.3333, 0.3649], ["N", 0.6667, 0.6667, 0.3649], ["N", 0.8333, 1.0, 0.3649], ["N", 0.6667, 0.1667, 0.3649], ["N", 0.8333, 0.5, 0.3649], ["N", 0.0, 0.8333, 0.3649], ["N", 1.0, 0.3333, 0.3649], ["H", 0.3333, 1.0, 0.343], ["H", 0.1667, 0.1667, 0.343], ["H", 0.3333, 0.5, 0.343], ["H", 0.5, 0.8333, 0.343], ["H", 0.6667, 0.6667, 0.343], ["H", 0.6667, 0.1667, 0.343], ["H", 0.8333, 0.5, 0.343], ["H", 0.0, 0.8333, 0.343], ["H", 1.0, 0.3333, 0.343], ["Ga", 0.9977, 0.4993, 0.0013], ["Ga", 0.169, 0.8364, 0.0016], ["Ga", 0.004, 0.0035, 0.0004], ["Ga", 0.1652, 0.3342, 0.9991], ["Ga", 0.3358, 0.6701, 0.0004], ["Ga", 0.3343, 0.1687, 0.0013], ["Ga", 0.4991, 0.5011, 0.0004], ["Ga", 0.667, 0.8349, 0.0], ["Ga", 0.5032, 0.0038, 0.0002], ["Ga", 0.6651, 0.3372, 0.0011], ["Ga", 0.8345, 0.6707, 0.0002], ["Ga", 0.8361, 0.1718, 0.9987], ["N", 0.1668, 0.6672, 0.0136], ["N", 0.3351, 0.0028, 0.0143], ["N", 0.1685, 0.1694, 0.0141], ["N", 0.3325, 0.5012, 0.0133], ["N", 0.5029, 0.8368, 0.0143], ["N", 0.499, 0.3355, 0.0143], ["N", 0.6665, 0.667, 0.0138], ["N", 0.8351, 0.0038, 0.0125], ["N", 0.6695, 0.1713, 0.0133], ["N", 0.8315, 0.503, 0.0143], ["N", 0.0019, 0.8361, 0.0144], ["N", 0.9997, 0.3351, 0.0142], ["Ga", 0.1669, 0.6665, 0.0557], ["Ga", 0.3339, 0.0005, 0.0559], ["Ga", 0.1669, 0.1672, 0.0557], ["Ga", 0.3329, 0.4998, 0.0553], ["Ga", 0.5006, 0.8338, 0.0557], ["Ga", 0.5, 0.3338, 0.056], ["Ga", 0.6668, 0.6666, 0.0556], ["Ga", 0.8336, 0.0008, 0.0551], ["Ga", 0.6675, 0.1672, 0.0553], ["Ga", 0.8331, 0.5006, 0.0558], ["Ga", 0.0002, 0.8337, 0.0559], ["Ga", 1.0, 0.3332, 0.0556], ["N", 0.0, 0.5, 0.0694], ["N", 0.1667, 0.8333, 0.0694], ["N", 0.0, 0.0, 0.0694], ["N", 0.1667, 0.3333, 0.0694], ["N", 0.3333, 0.6667, 0.0694], ["N", 0.3333, 0.1667, 0.0694], ["N", 0.5, 0.5, 0.0694], ["N", 0.6667, 0.8333, 0.0694], ["N", 0.5, 0.0, 0.0694], ["N", 0.6667, 0.3333, 0.0694], ["N", 0.8333, 0.6667, 0.0694], ["N", 0.8333, 0.1667, 0.0694], ["Ga", 0.0, 0.5, 0.1113], ["Ga", 0.1667, 0.8333, 0.1113], ["Ga", 0.0, 0.0, 0.1113], ["Ga", 0.1667, 0.3333, 0.1113], ["Ga", 0.3333, 0.6667, 0.1113], ["Ga", 0.3333, 0.1667, 0.1113], ["Ga", 0.5, 0.5, 0.1113], ["Ga", 0.6667, 0.8333, 0.1113], ["Ga", 0.5, 0.0, 0.1113], ["Ga", 0.6667, 0.3333, 0.1113], ["Ga", 0.8333, 0.6667, 0.1113], ["Ga", 0.8333, 0.1667, 0.1113], ["N", 0.1667, 0.6667, 0.125], ["N", 0.3333, 1.0, 0.125], ["N", 0.1667, 0.1667, 0.125], ["N", 0.3333, 0.5, 0.125], ["N", 0.5, 0.8333, 0.125], ["N", 0.5, 0.3333, 0.125], ["N", 0.6667, 0.6667, 0.125], ["N", 0.8333, 1.0, 0.125], ["N", 0.6667, 0.1667, 0.125], ["N", 0.8333, 0.5, 0.125], ["N", 0.0, 0.8333, 0.125], ["N", 1.0, 0.3333, 0.125], ["Ga", 0.1667, 0.6667, 0.1669], ["Ga", 0.3333, 1.0, 0.1669], ["Ga", 0.1667, 0.1667, 0.1669], ["Ga", 0.3333, 0.5, 0.1669], ["Ga", 0.5, 0.8333, 0.1669], ["Ga", 0.5, 0.3333, 0.1669], ["Ga", 0.6667, 0.6667, 0.1669], ["Ga", 0.8333, 1.0, 0.1669], ["Ga", 0.6667, 0.1667, 0.1669], ["Ga", 0.8333, 0.5, 0.1669], ["Ga", 0.0, 0.8333, 0.1669], ["Ga", 1.0, 0.3333, 0.1669], ["N", 0.0, 0.5, 0.1807], ["N", 0.1667, 0.8333, 0.1807], ["N", 0.0, 0.0, 0.1807], ["N", 0.1667, 0.3333, 0.1807], ["N", 0.3333, 0.6667, 0.1807], ["N", 0.3333, 0.1667, 0.1807], ["N", 0.5, 0.5, 0.1807], ["N", 0.6667, 0.8333, 0.1807], ["N", 0.5, 0.0, 0.1807], ["N", 0.6667, 0.3333, 0.1807], ["N", 0.8333, 0.6667, 0.1807], ["N", 0.8333, 0.1667, 0.1807], ["Ga", 0.0, 0.5, 0.2226], ["Ga", 0.1667, 0.8333, 0.2226], ["Ga", 0.0, 0.0, 0.2226], ["Ga", 0.1667, 0.3333, 0.2226], ["Ga", 0.3333, 0.6667, 0.2226], ["Ga", 0.3333, 0.1667, 0.2226], ["Ga", 0.5, 0.5, 0.2226], ["Ga", 0.6667, 0.8333, 0.2226], ["Ga", 0.5, 0.0, 0.2226], ["Ga", 0.6667, 0.3333, 0.2226], ["Ga", 0.8333, 0.6667, 0.2226], ["Ga", 0.8333, 0.1667, 0.2226], ["N", 0.1667, 0.6667, 0.2363], ["N", 0.3333, 1.0, 0.2363], ["N", 0.1667, 0.1667, 0.2363], ["N", 0.3333, 0.5, 0.2363], ["N", 0.5, 0.8333, 0.2363], ["N", 0.5, 0.3333, 0.2363], ["N", 0.6667, 0.6667, 0.2363], ["N", 0.8333, 1.0, 0.2363], ["N", 0.6667, 0.1667, 0.2363], ["N", 0.8333, 0.5, 0.2363], ["N", 0.0, 0.8333, 0.2363], ["N", 1.0, 0.3333, 0.2363], ["H", 0.3333, 1.0, 0.2582], ["H", 0.1667, 0.1667, 0.2582], ["H", 0.3333, 0.5, 0.2582], ["H", 0.5, 0.8333, 0.2582], ["H", 0.6667, 0.6667, 0.2582], ["H", 0.6667, 0.1667, 0.2582], ["H", 0.8333, 0.5, 0.2582], ["H", 0.0, 0.8333, 0.2582], ["H", 1.0, 0.3333, 0.2582], ["O", 0.8642, 0.1831, 0.6417], ["O", 0.1506, 0.8412, 0.6416], ["O", 0.8151, 0.0825, 0.7477], ["Hf", 0.7939, 0.281, 0.8195], ["O", 0.021, 0.8463, 0.915], ["Hf", 0.0051, 0.2113, 0.9303], ["O", 0.6682, 0.6978, 0.9124], ["O", 0.8615, 0.5128, 0.9122], ["Hf", 0.3585, 0.8557, 0.9375], ["O", 0.6439, 0.7731, 0.7461], ["O", 0.6461, 0.3429, 0.9607], ["O", 0.1446, 0.2475, 0.858], ["Hf", 0.3351, 0.6575, 0.8789], ["O", 0.0202, 0.0042, 0.9606], ["Hf", 0.1648, 0.1594, 0.6648], ["O", 0.4767, 0.5156, 0.7896], ["Hf", 0.1296, 0.3952, 0.8324], ["O", 0.1378, 0.9533, 0.8523], ["Hf", 0.4543, 0.6653, 0.8157], ["O", 0.8218, 0.8363, 0.6879], ["Hf", 0.8035, 0.017, 0.6699], ["O", 0.5339, 0.9874, 0.7479], ["O", 0.864, 0.7004, 0.9608], ["O", 0.5111, 0.4937, 0.6403], ["O", 0.1342, 0.5314, 0.8651], ["O", 0.4582, 0.79, 0.9113], ["O", 0.3487, 0.5068, 0.8503], ["Hf", 0.1649, 0.641, 0.7099], ["O", 0.4882, 0.664, 0.6878], ["O", 0.6692, 0.8096, 0.961], ["O", 0.169, 0.6965, 0.9118], ["O", 0.9885, 0.4166, 0.7158], ["O", 0.9897, 0.4887, 0.6377], ["O", 0.7303, 0.1037, 0.802], ["Hf", 0.6492, 0.9476, 0.7738], ["Hf", 0.6579, 0.6931, 0.7098], ["Hf", 0.1574, 0.836, 0.8807], ["O", 0.9714, 0.4227, 0.8], ["O", 0.6542, 0.2196, 0.9064], ["O", 0.7462, 0.6098, 0.7384], ["Hf", 0.9517, 0.3662, 0.6694], ["O", 0.178, 0.8381, 0.9611], ["Hf", 0.1216, 0.6099, 0.7794], ["O", 0.8128, 0.6447, 0.8032], ["O", 0.3139, 0.1736, 0.7947], ["O", 0.6119, 0.9477, 0.6888], ["Hf", 0.8323, 0.491, 0.7229], ["Hf", 0.9769, 0.2295, 0.7279], ["O", 0.3468, 0.1816, 0.9607], ["Hf", 0.3466, 0.4996, 0.664], ["O", 0.9987, 0.6028, 0.7472], ["Hf", 0.3142, 0.3217, 0.7721], ["O", 0.3133, 0.828, 0.861], ["O", 0.6303, 0.304, 0.636], ["Hf", 0.9907, 0.7869, 0.8217], ["Al", 0.494, 0.3363, 0.9449], ["O", 0.4696, 0.1516, 0.6957], ["O", 0.7377, 0.3794, 0.8526], ["Hf", 0.7925, 0.3231, 0.9359], ["Hf", 0.6829, 0.4723, 0.656], ["O", 0.326, 0.3197, 0.6865], ["Hf", 0.5567, 0.2394, 0.8727], ["Hf", 0.6765, 0.6442, 0.7768], ["O", 0.0067, 0.684, 0.695], ["Hf", 0.3289, 0.9841, 0.6671], ["O", 0.5029, 0.776, 0.8529], ["Hf", 0.3185, 0.3398, 0.8828], ["O", 0.2495, 0.5681, 0.8056], ["O", 0.8083, 0.1833, 0.6943], ["O", 0.9865, 0.9944, 0.6428], ["O", 0.4757, 0.3274, 0.9073], ["O", 0.4658, 0.8534, 0.8039], ["O", 0.3745, 0.6687, 0.6397], ["O", 0.3204, 0.8134, 0.687], ["O", 0.4917, 0.4859, 0.9598], ["O", 0.9556, 0.3394, 0.9091], ["Al", 0.4858, 0.8211, 0.6634], ["O", 0.965, 0.4983, 0.9623], ["O", 0.1786, 0.1914, 0.9126], ["O", 0.8339, 0.6614, 0.6406], ["O", 0.2543, 0.6539, 0.7463], ["O", 0.9228, 0.2991, 0.8494], ["O", 0.1881, 0.3279, 0.6399], ["O", 0.1582, 0.2798, 0.804], ["O", 0.136, 0.3134, 0.9612], ["O", 0.8752, 0.0201, 0.9165], ["O", 0.1263, 0.7624, 0.8007], ["O", 0.9887, 0.6696, 0.8606], ["Hf", 0.1853, 0.0414, 0.9349], ["O", 0.1578, 0.9901, 0.6859], ["Hf", 0.1812, 0.1269, 0.8264], ["Hf", 0.9345, 0.4674, 0.8757], ["O", 0.4951, 0.0009, 0.9614], ["O", 0.4611, 0.9565, 0.6412], ["O", 0.7054, 0.3008, 0.7362], ["O", 0.4408, 0.3319, 0.7418], ["O", 0.3598, 0.6926, 0.9612], ["Hf", 0.8308, 0.8414, 0.9329], ["Al", 0.4697, 0.915, 0.8394], ["Al", 0.4581, 0.3074, 0.7066], ["O", 0.1756, 0.5012, 0.6813], ["O", 0.3099, 0.1331, 0.6408], ["O", 0.6056, 0.4766, 0.6949], ["O", 0.3034, 0.9823, 0.9112], ["O", 0.6547, 0.7858, 0.7996], ["O", 0.3531, 0.5162, 0.9064], ["Hf", 0.6205, 0.114, 0.7164], ["O", 0.3835, 0.2403, 0.8559], ["O", 0.6584, 0.8711, 0.6415], ["O", 0.8092, 0.4262, 0.6808], ["O", 0.1538, 0.2872, 0.7463], ["Hf", 0.0032, 0.6651, 0.9387], ["Hf", 0.5019, 0.6534, 0.9354], ["Hf", 0.9889, 0.8128, 0.6681], ["O", 0.0101, 0.1504, 0.6907], ["O", 0.8426, 0.1957, 0.9587], ["O", 0.5532, 0.0938, 0.8474], ["O", 0.0136, 0.9648, 0.8085]]}, "structure_after_r2scan": {"lattice_angstrom": [[9.567, 5.524, 0.0], [-9.567, 5.524, 0.0], [0.0, 0.0, 46.673]], "sites_fractional": [["Ga", 0.0009, 0.4994, 0.5991], ["Ga", 0.1654, 0.8309, 0.602], ["Ga", 0.9977, 0.9973, 0.6025], ["Ga", 0.1672, 0.3301, 0.6005], ["Ga", 0.3363, 0.6655, 0.6013], ["Ga", 0.3325, 0.1624, 0.6012], ["Ga", 0.4998, 0.4976, 0.6], ["Ga", 0.6651, 0.8346, 0.6023], ["Ga", 0.4982, 0.9935, 0.6015], ["Ga", 0.6615, 0.3241, 0.5979], ["Ga", 0.8346, 0.6665, 0.5998], ["Ga", 0.8379, 0.1679, 0.6011], ["N", 0.1703, 0.6682, 0.5877], ["N", 0.333, 0.9965, 0.5876], ["N", 0.1644, 0.1614, 0.5878], ["N", 0.3329, 0.4975, 0.5872], ["N", 0.5003, 0.8307, 0.5867], ["N", 0.495, 0.3292, 0.5862], ["N", 0.6673, 0.6683, 0.588], ["N", 0.834, 0.9986, 0.588], ["N", 0.6668, 0.1588, 0.5873], ["N", 0.8306, 0.4975, 0.5867], ["N", 0.0003, 0.8331, 0.5877], ["N", 0.0027, 0.3321, 0.5865], ["Ga", 0.1681, 0.6678, 0.5458], ["Ga", 0.3334, 0.9995, 0.5459], ["Ga", 0.1662, 0.1657, 0.5459], ["Ga", 0.333, 0.4998, 0.5455], ["Ga", 0.5003, 0.8332, 0.5456], ["Ga", 0.4984, 0.3326, 0.545], ["Ga", 0.6667, 0.6676, 0.5458], ["Ga", 0.8335, 0.9996, 0.5461], ["Ga", 0.6666, 0.1645, 0.5454], ["Ga", 0.8331, 0.5001, 0.5451], ["Ga", 0.0006, 0.8341, 0.5457], ["Ga", 0.0005, 0.3328, 0.5452], ["N", 0.0, 0.5, 0.5318], ["N", 0.1667, 0.8333, 0.5318], ["N", 0.0, 0.0, 0.5318], ["N", 0.1667, 0.3333, 0.5318], ["N", 0.3333, 0.6667, 0.5318], ["N", 0.3333, 0.1667, 0.5318], ["N", 0.5, 0.5, 0.5318], ["N", 0.6667, 0.8333, 0.5318], ["N", 0.5, 0.0, 0.5318], ["N", 0.6667, 0.3333, 0.5318], ["N", 0.8333, 0.6667, 0.5318], ["N", 0.8333, 0.1667, 0.5318], ["Ga", 0.0, 0.5, 0.4899], ["Ga", 0.1667, 0.8333, 0.4899], ["Ga", 0.0, 0.0, 0.4899], ["Ga", 0.1667, 0.3333, 0.4899], ["Ga", 0.3333, 0.6667, 0.4899], ["Ga", 0.3333, 0.1667, 0.4899], ["Ga", 0.5, 0.5, 0.4899], ["Ga", 0.6667, 0.8333, 0.4899], ["Ga", 0.5, 0.0, 0.4899], ["Ga", 0.6667, 0.3333, 0.4899], ["Ga", 0.8333, 0.6667, 0.4899], ["Ga", 0.8333, 0.1667, 0.4899], ["N", 0.1667, 0.6667, 0.4761], ["N", 0.3333, 1.0, 0.4761], ["N", 0.1667, 0.1667, 0.4761], ["N", 0.3333, 0.5, 0.4761], ["N", 0.5, 0.8333, 0.4761], ["N", 0.5, 0.3333, 0.4761], ["N", 0.6667, 0.6667, 0.4761], ["N", 0.8333, 1.0, 0.4761], ["N", 0.6667, 0.1667, 0.4761], ["N", 0.8333, 0.5, 0.4761], ["N", 0.0, 0.8333, 0.4761], ["N", 1.0, 0.3333, 0.4761], ["Ga", 0.1667, 0.6667, 0.4342], ["Ga", 0.3333, 1.0, 0.4342], ["Ga", 0.1667, 0.1667, 0.4342], ["Ga", 0.3333, 0.5, 0.4342], ["Ga", 0.5, 0.8333, 0.4342], ["Ga", 0.5, 0.3333, 0.4342], ["Ga", 0.6667, 0.6667, 0.4342], ["Ga", 0.8333, 1.0, 0.4342], ["Ga", 0.6667, 0.1667, 0.4342], ["Ga", 0.8333, 0.5, 0.4342], ["Ga", 0.0, 0.8333, 0.4342], ["Ga", 1.0, 0.3333, 0.4342], ["N", 0.0, 0.5, 0.4205], ["N", 0.1667, 0.8333, 0.4205], ["N", 0.0, 0.0, 0.4205], ["N", 0.1667, 0.3333, 0.4205], ["N", 0.3333, 0.6667, 0.4205], ["N", 0.3333, 0.1667, 0.4205], ["N", 0.5, 0.5, 0.4205], ["N", 0.6667, 0.8333, 0.4205], ["N", 0.5, 0.0, 0.4205], ["N", 0.6667, 0.3333, 0.4205], ["N", 0.8333, 0.6667, 0.4205], ["N", 0.8333, 0.1667, 0.4205], ["Ga", 0.0, 0.5, 0.3786], ["Ga", 0.1667, 0.8333, 0.3786], ["Ga", 0.0, 0.0, 0.3786], ["Ga", 0.1667, 0.3333, 0.3786], ["Ga", 0.3333, 0.6667, 0.3786], ["Ga", 0.3333, 0.1667, 0.3786], ["Ga", 0.5, 0.5, 0.3786], ["Ga", 0.6667, 0.8333, 0.3786], ["Ga", 0.5, 0.0, 0.3786], ["Ga", 0.6667, 0.3333, 0.3786], ["Ga", 0.8333, 0.6667, 0.3786], ["Ga", 0.8333, 0.1667, 0.3786], ["N", 0.1667, 0.6667, 0.3649], ["N", 0.3333, 1.0, 0.3649], ["N", 0.1667, 0.1667, 0.3649], ["N", 0.3333, 0.5, 0.3649], ["N", 0.5, 0.8333, 0.3649], ["N", 0.5, 0.3333, 0.3649], ["N", 0.6667, 0.6667, 0.3649], ["N", 0.8333, 1.0, 0.3649], ["N", 0.6667, 0.1667, 0.3649], ["N", 0.8333, 0.5, 0.3649], ["N", 0.0, 0.8333, 0.3649], ["N", 1.0, 0.3333, 0.3649], ["H", 0.3333, 1.0, 0.343], ["H", 0.1667, 0.1667, 0.343], ["H", 0.3333, 0.5, 0.343], ["H", 0.5, 0.8333, 0.343], ["H", 0.6667, 0.6667, 0.343], ["H", 0.6667, 0.1667, 0.343], ["H", 0.8333, 0.5, 0.343], ["H", 0.0, 0.8333, 0.343], ["H", 1.0, 0.3333, 0.343], ["Ga", 0.9976, 0.4996, 0.0015], ["Ga", 0.1687, 0.8365, 0.0015], ["Ga", 0.0038, 0.0035, 0.0004], ["Ga", 0.1648, 0.3344, 0.9991], ["Ga", 0.3355, 0.6704, 0.0002], ["Ga", 0.3338, 0.1689, 0.0013], ["Ga", 0.4988, 0.5016, 0.0003], ["Ga", 0.6665, 0.8348, 0.9999], ["Ga", 0.5026, 0.0037, 0.0002], ["Ga", 0.6648, 0.3376, 0.0013], ["Ga", 0.8344, 0.6709, 0.0002], ["Ga", 0.8357, 0.1716, 0.999], ["N", 0.167, 0.6677, 0.0137], ["N", 0.3349, 0.0031, 0.0142], ["N", 0.1684, 0.1696, 0.0142], ["N", 0.3325, 0.5017, 0.0132], ["N", 0.5027, 0.837, 0.0142], ["N", 0.4986, 0.3359, 0.0143], ["N", 0.6663, 0.6672, 0.0137], ["N", 0.8349, 0.0035, 0.0125], ["N", 0.6691, 0.1716, 0.0133], ["N", 0.8312, 0.5033, 0.0144], ["N", 0.0018, 0.8362, 0.0144], ["N", 0.9995, 0.3352, 0.0143], ["Ga", 0.167, 0.6666, 0.0556], ["Ga", 0.3338, 0.0005, 0.0558], ["Ga", 0.1668, 0.1673, 0.0556], ["Ga", 0.3328, 0.4999, 0.0552], ["Ga", 0.5006, 0.8338, 0.0556], ["Ga", 0.4998, 0.3339, 0.056], ["Ga", 0.6667, 0.6666, 0.0555], ["Ga", 0.8335, 0.0007, 0.055], ["Ga", 0.6673, 0.1672, 0.0553], ["Ga", 0.833, 0.5007, 0.0559], ["Ga", 0.0002, 0.8337, 0.0558], ["Ga", 1.0, 0.3332, 0.0556], ["N", 0.0, 0.5, 0.0694], ["N", 0.1667, 0.8333, 0.0694], ["N", 0.0, 0.0, 0.0694], ["N", 0.1667, 0.3333, 0.0694], ["N", 0.3333, 0.6667, 0.0694], ["N", 0.3333, 0.1667, 0.0694], ["N", 0.5, 0.5, 0.0694], ["N", 0.6667, 0.8333, 0.0694], ["N", 0.5, 0.0, 0.0694], ["N", 0.6667, 0.3333, 0.0694], ["N", 0.8333, 0.6667, 0.0694], ["N", 0.8333, 0.1667, 0.0694], ["Ga", 0.0, 0.5, 0.1113], ["Ga", 0.1667, 0.8333, 0.1113], ["Ga", 0.0, 0.0, 0.1113], ["Ga", 0.1667, 0.3333, 0.1113], ["Ga", 0.3333, 0.6667, 0.1113], ["Ga", 0.3333, 0.1667, 0.1113], ["Ga", 0.5, 0.5, 0.1113], ["Ga", 0.6667, 0.8333, 0.1113], ["Ga", 0.5, 0.0, 0.1113], ["Ga", 0.6667, 0.3333, 0.1113], ["Ga", 0.8333, 0.6667, 0.1113], ["Ga", 0.8333, 0.1667, 0.1113], ["N", 0.1667, 0.6667, 0.125], ["N", 0.3333, 1.0, 0.125], ["N", 0.1667, 0.1667, 0.125], ["N", 0.3333, 0.5, 0.125], ["N", 0.5, 0.8333, 0.125], ["N", 0.5, 0.3333, 0.125], ["N", 0.6667, 0.6667, 0.125], ["N", 0.8333, 1.0, 0.125], ["N", 0.6667, 0.1667, 0.125], ["N", 0.8333, 0.5, 0.125], ["N", 0.0, 0.8333, 0.125], ["N", 1.0, 0.3333, 0.125], ["Ga", 0.1667, 0.6667, 0.1669], ["Ga", 0.3333, 1.0, 0.1669], ["Ga", 0.1667, 0.1667, 0.1669], ["Ga", 0.3333, 0.5, 0.1669], ["Ga", 0.5, 0.8333, 0.1669], ["Ga", 0.5, 0.3333, 0.1669], ["Ga", 0.6667, 0.6667, 0.1669], ["Ga", 0.8333, 1.0, 0.1669], ["Ga", 0.6667, 0.1667, 0.1669], ["Ga", 0.8333, 0.5, 0.1669], ["Ga", 0.0, 0.8333, 0.1669], ["Ga", 1.0, 0.3333, 0.1669], ["N", 0.0, 0.5, 0.1807], ["N", 0.1667, 0.8333, 0.1807], ["N", 0.0, 0.0, 0.1807], ["N", 0.1667, 0.3333, 0.1807], ["N", 0.3333, 0.6667, 0.1807], ["N", 0.3333, 0.1667, 0.1807], ["N", 0.5, 0.5, 0.1807], ["N", 0.6667, 0.8333, 0.1807], ["N", 0.5, 0.0, 0.1807], ["N", 0.6667, 0.3333, 0.1807], ["N", 0.8333, 0.6667, 0.1807], ["N", 0.8333, 0.1667, 0.1807], ["Ga", 0.0, 0.5, 0.2226], ["Ga", 0.1667, 0.8333, 0.2226], ["Ga", 0.0, 0.0, 0.2226], ["Ga", 0.1667, 0.3333, 0.2226], ["Ga", 0.3333, 0.6667, 0.2226], ["Ga", 0.3333, 0.1667, 0.2226], ["Ga", 0.5, 0.5, 0.2226], ["Ga", 0.6667, 0.8333, 0.2226], ["Ga", 0.5, 0.0, 0.2226], ["Ga", 0.6667, 0.3333, 0.2226], ["Ga", 0.8333, 0.6667, 0.2226], ["Ga", 0.8333, 0.1667, 0.2226], ["N", 0.1667, 0.6667, 0.2363], ["N", 0.3333, 1.0, 0.2363], ["N", 0.1667, 0.1667, 0.2363], ["N", 0.3333, 0.5, 0.2363], ["N", 0.5, 0.8333, 0.2363], ["N", 0.5, 0.3333, 0.2363], ["N", 0.6667, 0.6667, 0.2363], ["N", 0.8333, 1.0, 0.2363], ["N", 0.6667, 0.1667, 0.2363], ["N", 0.8333, 0.5, 0.2363], ["N", 0.0, 0.8333, 0.2363], ["N", 1.0, 0.3333, 0.2363], ["H", 0.3333, 1.0, 0.2582], ["H", 0.1667, 0.1667, 0.2582], ["H", 0.3333, 0.5, 0.2582], ["H", 0.5, 0.8333, 0.2582], ["H", 0.6667, 0.6667, 0.2582], ["H", 0.6667, 0.1667, 0.2582], ["H", 0.8333, 0.5, 0.2582], ["H", 0.0, 0.8333, 0.2582], ["H", 1.0, 0.3333, 0.2582], ["O", 0.8676, 0.1824, 0.6406], ["O", 0.1445, 0.8331, 0.6417], ["O", 0.7842, 0.0989, 0.7446], ["Hf", 0.7768, 0.2536, 0.8251], ["O", 0.0192, 0.8458, 0.9152], ["Hf", 0.0048, 0.2116, 0.9304], ["O", 0.667, 0.6983, 0.9121], ["O", 0.8585, 0.5111, 0.9129], ["Hf", 0.3568, 0.8558, 0.9373], ["O", 0.6443, 0.7834, 0.7461], ["O", 0.6449, 0.3438, 0.961], ["O", 0.1401, 0.2429, 0.8586], ["Hf", 0.3288, 0.6554, 0.879], ["O", 0.0199, 0.004, 0.9608], ["Hf", 0.1718, 0.1608, 0.667], ["O", 0.4642, 0.513, 0.7891], ["Hf", 0.1152, 0.3869, 0.833], ["O", 0.1322, 0.9517, 0.8524], ["Hf", 0.4355, 0.6571, 0.8153], ["O", 0.8244, 0.837, 0.6882], ["Hf", 0.8074, 0.0173, 0.669], ["O", 0.5127, 0.9744, 0.7473], ["O", 0.8627, 0.7002, 0.9609], ["O", 0.5129, 0.4948, 0.6397], ["O", 0.1282, 0.5296, 0.865], ["O", 0.4551, 0.789, 0.911], ["O", 0.3409, 0.5043, 0.8498], ["Hf", 0.1669, 0.6404, 0.7056], ["O", 0.4854, 0.6602, 0.6884], ["O", 0.6679, 0.8097, 0.9608], ["O", 0.1671, 0.696, 0.9117], ["O", 0.9795, 0.4204, 0.7148], ["O", 0.0034, 0.4931, 0.6371], ["O", 0.7284, 0.0925, 0.8021], ["Hf", 0.6291, 0.9401, 0.7741], ["Hf", 0.6587, 0.6996, 0.7103], ["Hf", 0.1522, 0.8352, 0.8807], ["O", 0.9591, 0.4057, 0.807], ["O", 0.6503, 0.2146, 0.9079], ["O", 0.7427, 0.6171, 0.7388], ["Hf", 0.9487, 0.3652, 0.6683], ["O", 0.1772, 0.8371, 0.9611], ["Hf", 0.0845, 0.5856, 0.7809], ["O", 0.7936, 0.6492, 0.8062], ["O", 0.3085, 0.1736, 0.7944], ["O", 0.6134, 0.9416, 0.6886], ["Hf", 0.8187, 0.4891, 0.7228], ["Hf", 0.967, 0.2348, 0.727], ["O", 0.3456, 0.1814, 0.9607], ["Hf", 0.3513, 0.4921, 0.6649], ["O", 0.9082, 0.5146, 0.7595], ["Hf", 0.3041, 0.3205, 0.772], ["O", 0.3107, 0.8315, 0.8611], ["O", 0.6315, 0.3046, 0.6361], ["Hf", 0.9769, 0.784, 0.8232], ["Al", 0.4925, 0.3366, 0.9451], ["O", 0.4612, 0.1334, 0.6945], ["O", 0.7312, 0.3746, 0.8551], ["Hf", 0.791, 0.3219, 0.9366], ["Hf", 0.6831, 0.4743, 0.6558], ["O", 0.3405, 0.3163, 0.6863], ["Hf", 0.5518, 0.2363, 0.8748], ["Hf", 0.6661, 0.6436, 0.7774], ["O", 0.0078, 0.6849, 0.6988], ["Hf", 0.3309, 0.9829, 0.6662], ["O", 0.4937, 0.7721, 0.8524], ["Hf", 0.3149, 0.3381, 0.8822], ["O", 0.2323, 0.5599, 0.8044], ["O", 0.8054, 0.1836, 0.6921], ["O", 0.9867, 0.992, 0.6435], ["O", 0.4753, 0.3276, 0.9075], ["O", 0.4541, 0.8528, 0.804], ["O", 0.3759, 0.6623, 0.6397], ["O", 0.3252, 0.8083, 0.6851], ["O", 0.4905, 0.4865, 0.9597], ["O", 0.9552, 0.3414, 0.9104], ["Al", 0.4862, 0.8167, 0.6627], ["O", 0.9649, 0.4995, 0.9627], ["O", 0.1782, 0.1917, 0.9128], ["O", 0.8363, 0.6623, 0.6406], ["O", 0.2055, 0.6472, 0.7455], ["O", 0.9123, 0.2816, 0.8541], ["O", 0.1928, 0.3223, 0.6401], ["O", 0.1493, 0.2749, 0.8046], ["O", 0.1368, 0.3141, 0.9613], ["O", 0.8753, 0.0202, 0.9167], ["O", 0.0972, 0.7462, 0.8], ["O", 0.983, 0.668, 0.8613], ["Hf", 0.1844, 0.0418, 0.935], ["O", 0.158, 0.985, 0.686], ["Hf", 0.175, 0.1238, 0.8261], ["Hf", 0.9294, 0.4649, 0.8765], ["O", 0.4925, 0.9996, 0.9615], ["O", 0.4623, 0.9528, 0.6404], ["O", 0.6525, 0.2984, 0.7269], ["O", 0.4276, 0.3322, 0.7415], ["O", 0.3583, 0.6925, 0.9611], ["Hf", 0.829, 0.8409, 0.9328], ["Al", 0.4666, 0.9139, 0.8398], ["Al", 0.4877, 0.3022, 0.71], ["O", 0.1739, 0.4889, 0.6811], ["O", 0.3064, 0.126, 0.6404], ["O", 0.6141, 0.4834, 0.6951], ["O", 0.3025, 0.9835, 0.911], ["O", 0.6357, 0.7802, 0.7992], ["O", 0.3528, 0.5161, 0.9058], ["Hf", 0.6186, 0.0991, 0.7164], ["O", 0.3817, 0.2371, 0.8563], ["O", 0.6605, 0.8686, 0.6412], ["O", 0.8166, 0.4361, 0.6787], ["O", 0.1374, 0.2886, 0.7474], ["Hf", 0.0015, 0.6642, 0.9389], ["Hf", 0.5002, 0.6537, 0.9349], ["Hf", 0.9896, 0.8126, 0.669], ["O", 0.01, 0.1507, 0.6914], ["O", 0.8416, 0.1944, 0.9592], ["O", 0.5622, 0.0957, 0.8476], ["O", 0.0071, 0.963, 0.8085]]}, "definitions": "The barrier for holes is the channel's valence edge less the insulator's, and that for electrons is the insulator's conduction edge less the channel's. By our own rule, the glass's valence edge passes over one filled level for every 20 anions, which in oxides usually puts it 0.2 to 0.7 eV under the highest, and with nitrogen can put it further. Its conduction edge passes over up to as many empty levels that are spread over fewer than ten atoms.", "run_times": ["r²SCAN and HSE06 on the channel's crystal (4 atoms): 11 s on 16 vCPUs (Intel Xeon).", "melt, quench and vibrations of the glass with PET-MAD, 6 runs (103 atoms): 2,058 to 2,235 s each on 4 vCPUs (AMD EPYC).", "r²SCAN relaxation of the glass in the DFT code, 6 runs (103 atoms): 117 to 565 s each on 16 vCPUs (AMD EPYC, Intel Xeon).", "levels of the glass in the DFT code, once with HSE06 and twice with dielectric-dependent PBE0, 6 runs (103 atoms): 446 to 1,844 s each on 16 vCPUs (AMD EPYC, Intel Xeon).", "melt and quench of the insulator on the channel with PET-MAD, 10 runs (286 atoms): 1,303 to 2,314 s each on 16 vCPUs (AMD EPYC).", "r²SCAN relaxation of the stack in the DFT code, 10 runs (376 atoms): 416 to 977 s each on 16 vCPUs (AMD EPYC)."]}